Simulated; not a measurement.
{"material": "amorphous Zr₀.₆La₀.₄O₁.₈ on GaN", "family": "amorphous insulators on GaN and silicon carbide", "design": {"channel": "GaN", "host": "Zr", "guest": "La", "share": 0.4, "nitrogen": 0}, "what": "one cell of amorphous Zr₀.₆La₀.₄O₁.₈", "formula": "La14Zr21O63", "method": "Quenched from the melt with the learned potential PET-MAD, which also gave the vibrations, and relaxed with its cell in r²SCAN (our DFT code). The gap with vibrations is from one snapshot, so its difference from the gap at rest is noisy. A gap is at Γ. It passes over one filled level for every 20 anions, and up to as many empty ones that are spread over fewer than ten atoms. The optical permittivity is from r²SCAN in VASP.", "check_against_measurements": {"summary": "Barriers for holes were compared with 18 photoemission values from three groups, mostly of simple oxides on GaN. A change of insulator within one group's values was 0.63 eV off, against 1.03 eV for predicting no change, but among the metal oxides alone it was hardly better than predicting no change. Barriers for electrons failed the same check (1.6 eV off, no better than no change), and oxynitrides, the interface's own dipole and the other properties are unchecked.", "properties": {"barrier for holes": {"bar": "missed, with an error in a change of 0.63 eV, where 0.5 was allowed and predicting no change gives 1.03", "least_change_taken_as_resolved": "0.65 eV"}}, "failed": {"barrier for electrons": "an error in a change of 1.63 eV, against a bar of 0.50 and 1.60 for predicting no change"}}, "known_limit": "Against 12 measured cases on GaN and SiC, ten of this method's conduction edges were within about 0.8 eV, as often high as low. MgO's was about 3 eV too low, and that of an oxide of Al and Ti 1.5 eV too high. So a change in the barrier for electrons between insulators was no better than predicting none.", "caveats": ["By our own rule, a cell is partly crystallised if its cations' strongest Bragg peak is over half a perfect crystal's. Glassy ones have 0.15 to 0.4 of it, and some lie between.", "The hybrid's gaps of these glasses can miss those of real films by about 2 eV either way. Silica's is 9.9 eV against a measured 8.9 (Afanas'ev and Stesmans, 2000), and MgO's barriers on GaN are 2.3 eV for holes and 0.1 for electrons, against a measured 1.2 and 2.8 (Supardan and colleagues, 2019)."], "quench_ps": 13.8, "partly_crystallised": false, "density_g_cm3": 5.427, "optical_permittivity_zz": 4.219, "gap_ev": {"r2scan": 4.225, "hse06": 5.273, "dielectric_dependent_pbe0": 5.915, "dielectric_dependent_pbe0_with_vibrations": 5.495}, "cations": {"La": {"anions_around": 7.357, "median_bond_angstrom": 2.517}, "Zr": {"anions_around": 6.19, "median_bond_angstrom": 2.107}}, "largest_force_left_ev_angstrom": 0.052, "structure_from_learned_potential": {"lattice_angstrom": [[11.429, 0.0, 0.0], [0.0, 11.429, 0.0], [0.0, 0.0, 11.429]], "sites_fractional": [["O", 0.4121, 0.8743, 0.1551], ["Zr", 0.9416, 0.2746, 0.5242], ["O", 0.4552, 0.6464, 0.2848], ["O", 0.7627, 0.2884, 0.1988], ["Zr", 0.6206, 0.3012, 0.112], ["Zr", 0.0291, 0.457, 0.9727], ["O", 0.9638, 0.0353, 0.9873], ["Zr", 0.1648, 0.8027, 0.6781], ["O", 0.983, 0.6318, 0.3897], ["O", 0.4384, 0.37, 0.4276], ["La", 0.1332, 0.0419, 0.4977], ["O", 0.2581, 0.3327, 0.2975], ["O", 0.6701, 0.4075, 0.7678], ["O", 0.091, 0.9797, 0.3027], ["O", 0.4633, 0.0009, 0.9307], ["La", 0.7194, 0.1248, 0.3532], ["La", 0.2612, 0.9807, 0.8747], ["Zr", 0.3832, 0.4841, 0.2925], ["O", 0.9635, 0.8007, 0.1679], ["Zr", 0.2274, 0.2487, 0.7517], ["O", 0.5253, 0.1545, 0.4509], ["O", 0.7206, 0.7114, 0.2271], ["Zr", 0.5043, 0.0283, 0.1044], ["La", 0.3001, 0.3508, 0.0352], ["O", 0.0412, 0.8965, 0.7836], ["O", 0.6344, 0.9098, 0.2987], ["O", 0.877, 0.2104, 0.7384], ["O", 0.4647, 0.3542, 0.1874], ["O", 0.5909, 0.1712, 0.9993], ["Zr", 0.9816, 0.5664, 0.5523], ["O", 0.6908, 0.981, 0.5277], ["O", 0.8276, 0.0474, 0.1999], ["La", 0.5331, 0.3354, 0.6112], ["O", 0.3091, 0.3765, 0.6407], ["O", 0.9084, 0.3122, 0.9482], ["O", 0.9673, 0.269, 0.3542], ["O", 0.5629, 0.1524, 0.2228], ["O", 0.2644, 0.5304, 0.4155], ["O", 0.7083, 0.6968, 0.5664], ["Zr", 0.5472, 0.7046, 0.647], ["Zr", 0.4869, 0.1712, 0.8483], ["La", 0.3036, 0.694, 0.0486], ["La", 0.6517, 0.8606, 0.8812], ["O", 0.6035, 0.1521, 0.7118], ["O", 0.1085, 0.8208, 0.5018], ["O", 0.5256, 0.8631, 0.7163], ["Zr", 0.5538, 0.764, 0.1936], ["O", 0.1942, 0.7683, 0.2582], ["Zr", 0.9582, 0.0565, 0.822], ["Zr", 0.7612, 0.1, 0.6426], ["O", 0.9277, 0.094, 0.5456], ["O", 0.5475, 0.6851, 0.0421], ["O", 0.3749, 0.1516, 0.7038], ["O", 0.6274, 0.6667, 0.8135], ["O", 0.1192, 0.2459, 0.5927], ["O", 0.8583, 0.8599, 0.3659], ["O", 0.4826, 0.5388, 0.6913], ["Zr", 0.411, 0.2089, 0.3251], ["La", 0.2735, 0.5536, 0.7554], ["O", 0.0831, 0.6316, 0.6718], ["O", 0.6413, 0.4466, 0.0114], ["O", 0.8929, 0.5292, 0.876], ["La", 0.0228, 0.7926, 0.9696], ["O", 0.6377, 0.9144, 0.0821], ["O", 0.171, 0.3863, 0.8553], ["O", 0.2897, 0.1753, 0.4543], ["O", 0.1046, 0.3418, 0.0945], ["La", 0.3191, 0.7402, 0.4278], ["Zr", 0.8346, 0.3804, 0.794], ["O", 0.3196, 0.9447, 0.3895], ["O", 0.238, 0.7694, 0.8434], ["O", 0.1934, 0.8982, 0.0511], ["O", 0.125, 0.6082, 0.9741], ["O", 0.8143, 0.7903, 0.9996], ["Zr", 0.5495, 0.5146, 0.8678], ["O", 0.3209, 0.711, 0.6274], ["Zr", 0.2363, 0.3479, 0.4833], ["O", 0.2528, 0.9516, 0.6499], ["Zr", 0.2454, 0.9471, 0.2222], ["O", 0.3819, 0.5407, 0.9289], ["O", 0.2716, 0.5231, 0.1606], ["O", 0.3446, 0.1004, 0.1826], ["O", 0.8907, 0.4333, 0.6261], ["O", 0.31, 0.1854, 0.9162], ["Zr", 0.8008, 0.8783, 0.1774], ["La", 0.7756, 0.5973, 0.0618], ["Zr", 0.0275, 0.8025, 0.3336], ["La", 0.4513, 0.998, 0.565], ["O", 0.9477, 0.515, 0.1219], ["La", 0.0814, 0.4687, 0.2679], ["O", 0.5178, 0.7957, 0.4867], ["O", 0.069, 0.4336, 0.4855], ["O", 0.7971, 0.9864, 0.7755], ["O", 0.754, 0.2484, 0.5285], ["La", 0.9423, 0.1979, 0.1247], ["O", 0.4666, 0.3428, 0.8451], ["Zr", 0.7008, 0.8268, 0.4458], ["O", 0.1212, 0.1181, 0.7925]]}, "structure_after_r2scan": {"lattice_angstrom": [[11.54, 0.053, 0.233], [0.053, 11.493, -0.075], [0.233, -0.075, 11.237]], "sites_fractional": [["O", 0.4109, 0.8604, 0.1667], ["Zr", 0.9247, 0.2663, 0.5293], ["O", 0.4695, 0.643, 0.3064], ["O", 0.7533, 0.2837, 0.1737], ["Zr", 0.6189, 0.2887, 0.0766], ["Zr", 0.0287, 0.4548, 0.9725], ["O", 0.0089, 0.0619, 0.9773], ["Zr", 0.1674, 0.8087, 0.6853], ["O", 0.9758, 0.6574, 0.4062], ["O", 0.4634, 0.3668, 0.409], ["La", 0.1409, 0.0507, 0.5196], ["O", 0.2789, 0.3362, 0.283], ["O", 0.658, 0.3936, 0.7439], ["O", 0.0954, 0.9893, 0.3168], ["O", 0.4312, 0.0044, 0.9397], ["La", 0.7174, 0.1236, 0.3425], ["La", 0.2253, 0.0013, 0.8966], ["Zr", 0.4023, 0.4837, 0.2888], ["O", 0.9651, 0.8031, 0.1786], ["Zr", 0.2213, 0.2607, 0.739], ["O", 0.519, 0.1472, 0.4492], ["O", 0.7196, 0.7159, 0.2506], ["Zr", 0.5056, 0.0188, 0.1039], ["La", 0.3034, 0.363, 0.0377], ["O", 0.0451, 0.9019, 0.7895], ["O", 0.6334, 0.918, 0.2922], ["O", 0.8512, 0.2134, 0.755], ["O", 0.481, 0.3677, 0.1629], ["O", 0.6006, 0.1348, 0.9867], ["Zr", 0.9799, 0.5606, 0.5516], ["O", 0.6879, 0.9755, 0.5286], ["O", 0.8265, 0.0443, 0.1747], ["La", 0.535, 0.3144, 0.5924], ["O", 0.2907, 0.3854, 0.6216], ["O", 0.9208, 0.3144, 0.9483], ["O", 0.9231, 0.2298, 0.3608], ["O", 0.5581, 0.1534, 0.2108], ["O", 0.2688, 0.5301, 0.4108], ["O", 0.7073, 0.6976, 0.5637], ["Zr", 0.5455, 0.6998, 0.645], ["Zr", 0.4739, 0.1607, 0.855], ["La", 0.3152, 0.7002, 0.0358], ["La", 0.6704, 0.8493, 0.8727], ["O", 0.591, 0.1234, 0.7173], ["O", 0.1082, 0.8391, 0.5159], ["O", 0.5344, 0.8544, 0.7232], ["Zr", 0.5555, 0.7586, 0.2002], ["O", 0.1824, 0.7642, 0.2746], ["Zr", 0.9581, 0.0706, 0.816], ["Zr", 0.7532, 0.0868, 0.6492], ["O", 0.9313, 0.0908, 0.578], ["O", 0.5586, 0.6562, 0.0599], ["O", 0.3845, 0.1889, 0.6945], ["O", 0.6274, 0.6559, 0.8121], ["O", 0.103, 0.2636, 0.5805], ["O", 0.8517, 0.8852, 0.3665], ["O", 0.4835, 0.5303, 0.687], ["Zr", 0.4116, 0.2088, 0.3217], ["La", 0.2773, 0.5563, 0.7422], ["O", 0.0925, 0.6304, 0.6552], ["O", 0.688, 0.4276, 0.9674], ["O", 0.8978, 0.5323, 0.8796], ["La", 0.027, 0.7842, 0.9769], ["O", 0.6293, 0.8934, 0.0735], ["O", 0.1695, 0.3971, 0.8496], ["O", 0.2816, 0.1861, 0.4487], ["O", 0.1064, 0.3582, 0.1028], ["La", 0.3195, 0.7392, 0.4282], ["Zr", 0.8183, 0.3834, 0.8102], ["O", 0.3189, 0.944, 0.3997], ["O", 0.2221, 0.7557, 0.8508], ["O", 0.196, 0.889, 0.0647], ["O", 0.1226, 0.6067, 0.0171], ["O", 0.821, 0.7834, 0.0049], ["Zr", 0.5541, 0.5022, 0.8568], ["O", 0.3324, 0.7185, 0.63], ["Zr", 0.2168, 0.3578, 0.4635], ["O", 0.2629, 0.9538, 0.6706], ["Zr", 0.248, 0.945, 0.2331], ["O", 0.3846, 0.5367, 0.9157], ["O", 0.295, 0.5397, 0.1596], ["O", 0.3439, 0.0911, 0.1843], ["O", 0.89, 0.4279, 0.6341], ["O", 0.2924, 0.196, 0.9027], ["Zr", 0.7995, 0.8777, 0.1752], ["La", 0.7715, 0.5875, 0.0691], ["Zr", 0.0193, 0.8264, 0.3509], ["La", 0.4583, 0.9901, 0.5731], ["O", 0.936, 0.5118, 0.1299], ["La", 0.0962, 0.5441, 0.2435], ["O", 0.5206, 0.7978, 0.4864], ["O", 0.0514, 0.4368, 0.445], ["O", 0.8053, 0.9813, 0.7845], ["O", 0.7418, 0.231, 0.5357], ["La", 0.9467, 0.2124, 0.1354], ["O", 0.4902, 0.3237, 0.9169], ["Zr", 0.6991, 0.8202, 0.4378], ["O", 0.1165, 0.1239, 0.7563]]}, "run_times": ["r²SCAN and HSE06 on the channel's crystal in our DFT code (4 atoms): 11 s on 16 vCPUs (Intel Xeon).", "melt, quench and vibrations of the glass with PET-MAD, 6 runs (98 atoms): 708 to 824 s each on 4 vCPUs (Intel Xeon).", "r²SCAN relaxation of the glass in our DFT code, 6 runs (98 atoms): 171 to 575 s each on 16 vCPUs (AMD EPYC, Intel Xeon).", "levels of the glass in our DFT code, once with HSE06 and twice with dielectric-dependent PBE0, 6 runs (98 atoms): 228 to 655 s each on 16 vCPUs (AMD EPYC, Intel Xeon).", "melt and quench of the insulator on the channel with PET-MAD, 10 runs (275 atoms): 872 to 2,039 s each on 16 vCPUs (AMD EPYC, Intel Xeon).", "r²SCAN relaxation of the stack in our DFT code, 10 runs (365 atoms): 329 to 587 s each on 16 vCPUs (AMD EPYC)."]}